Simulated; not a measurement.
{"formula": "Mo2O2(PO4)(P2O7)", "space_group": "P-1", "property": "band gap", "method": {"name": "HSE06, without phonons or spin–orbit coupling", "program": "dft", "known_error": "In our one test on a magnet of a 4d or 5d metal HSE06's gap was about 2 eV wider than the measured one, and in 44 magnetic insulators of 3d metals it missed by 0.7 eV on average."}, "notes": ["An atomic sphere holds only a third to three quarters of a 4d or 5d ion's spin.", "Coordinates of k are in the reciprocal axes of the conventional cell.", "The remaining notes are on the crystal's structure and ground state.", "The gap in r²SCAN+U may be too narrow, but a U on Mo or W can also open a gap in a crystal that is really a metal.", "r²SCAN+U can choose the wrong magnetic order, or give one to a crystal that really has none.", "A U can give moments to a compound with one d electron that really has none, as it does the metal SrVO₃, and VO₂, whose ions really pair."], "caution": "Some of these results are doubtful; see the notes after them.", "values": {"band_gap_eV": 1.44, "gap_type": "direct", "valence_top_at": "zone-boundary point k = (−0.5, 0.5, 0.5)", "conduction_bottom_at": "zone-boundary point k = (−0.5, 0.5, 0.5)", "least_direct_gap_eV": 1.44, "sizes_of_the_largest_moments_within_atomic_spheres_μB": {"Mo": 0.41}}, "structure": {"cell": {"a": 8.903, "b": 8.862, "c": 8.999, "alpha": 106.53, "beta": 110.92, "gamma": 109.62}, "sites": [["Mo", "2i", 0.1826, 0.1651, 0.3379], ["Mo", "2i", 0.1733, 0.515, 0.8422], ["P", "2i", 0.0167, 0.7637, 0.0156], ["P", "2i", 0.4211, 0.3275, 0.7642], ["P", "2i", 0.4197, 0.5922, 0.6533], ["O", "2i", 0.0318, 0.614, 0.3426], ["O", "2i", 0.0158, 0.8953, 0.6642], ["O", "2i", 0.1021, 0.1874, 0.1066], ["O", "2i", 0.1059, 0.4101, 0.9858], ["O", "2i", 0.1367, 0.7121, 0.9429], ["O", "2i", 0.1406, 0.9134, 0.2065], ["O", "2i", 0.2664, 0.3437, 0.7967], ["O", "2i", 0.2863, 0.4379, 0.4643], ["O", "2i", 0.3064, 0.6312, 0.7425], ["O", "2i", 0.3354, 0.1779, 0.577], ["O", "2i", 0.4436, 0.6834, 0.0899], ["O", "2i", 0.4447, 0.2433, 0.3317], ["O", "2i", 0.4718, 0.484, 0.233]], "relaxed_in": "r²SCAN+U (U = 2.7 eV on Mo)", "starting_structure": "a calculated one from the Materials Project"}, "ground_state": {"method": "r²SCAN+U", "program": "dft", "energy_above_hull_meV_per_atom": 10, "band_gap_eV": 1.22, "magnetic_order": "ferromagnetic", "kind_of_order_is_decided_in_this_method": false}, "notes_on_the_results": {"notes": ["Both edges belong to the majority spin.", "The conduction bands are as low at Γ, to within 0.01 eV.", "HSE06 can hold up moments and open a false gap in a compound of a 4d or 5d metal that is really a metal, as many ruthenates and molybdates are.", "The remaining notes are on the crystal's structure and ground state.", "The crystal lies 10 meV per atom above another structure of this formula, one from the Materials Project in space group P2_1/c.", "The magnetic order is undecided, since the lowest states are too close to rank with confidence.", "The gap depends on the order: in r²SCAN+U and on the same k-points, another state, with opposed spins and no net moment, has a gap that is 0.16 eV wider."]}, "run_times": {"this_property": ["HSE06 single point with band energies, 2 runs (36 atoms, 18 k-points, bands at 6 k-points, spin-polarised): 69 s to 1.9 min each on 32 vCPUs.", "PBEsol+U single point, 2 runs (36 atoms, 8 k-points, spin-polarised): 32 to 38 s each on 4 vCPUs (Intel Xeon).", "PBEsol+U search for the lowest filling of the orbitals (36 atoms, 8 k-points, spin-polarised, light settings): 6.5 min on 4 vCPUs (Intel Xeon).", "Together these used 2.1 vCPU-hours."]}}